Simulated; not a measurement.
{"formula": "BiAlO3", "space_group": "R3c", "property": "Raman spectrum", "method": {"name": "harmonic modes at Γ, from force constants, Born charges and Raman tensors by perturbation theory in r²SCAN, with Placzek's formula for a powder's areas at 532 nm and 300 K, off resonance", "program": "The DFT code, with our own scripts for the modes, their symmetries and their areas", "known_error": "In our tests on 40 insulators, half of 110 measured Raman lines were met within 1.4%, and nine in ten within 7%; the line of largest area was the one that is measured strongest in 8 of 10 crystals (whose spectra we took from memory), and no efficiency was set against a measured one."}, "notes": ["Strongest means of largest area. Widths aren't calculated, and a narrow line may stand taller.", "Only a few kinds of bond are examined in naming a mode's motion, so it may also stretch others.", "Polar modes are given at their transverse frequencies, with only the Raman area that is scattered within about 15 cm⁻¹ of those. Their longitudinal and oblique waves scatter at other frequencies, and are left out of the lines, the total and the shares.", "The vibrations are calculated without spin–orbit coupling, which can shift them with such heavy atoms.", "The remaining notes are on the crystal's structure and ground state.", "The measured crystal that matches it was made under high pressure, and may be only metastable at normal pressure.", "A real form can lie above another if it is made at high pressure or temperature. DFT can also misrank two forms, as r²SCAN puts rutile above anatase, and hcp Co above bcc.", "With spin–orbit coupling a gap in r²SCAN is usually too narrow, so it needn't be nearer the real one than the gap without."], "caution": "The crystal's structure or ground state is in some doubt; see the notes after the results.", "values": {"lines_allowed_by_symmetry": 13, "strongest_line_cm-1": 127, "strongest_line_percent_of_area": 38, "strongest_line_efficiency_1e-9_per_cm_per_sr": 940, "total_efficiency_1e-9_per_cm_per_sr": 2500, "lines": [{"frequency_cm-1": 76, "symmetry": "E", "area_percent_of_strongest": 19, "kinetic_energy_and_motion": "Bi 93%"}, {"frequency_cm-1": 127, "symmetry": "E", "area_percent_of_strongest": 100, "kinetic_energy_and_motion": "O 60%, Bi 27%"}, {"frequency_cm-1": 131, "symmetry": "A1", "area_percent_of_strongest": 60, "kinetic_energy_and_motion": "O 88%"}, {"frequency_cm-1": 240, "symmetry": "A1", "area_percent_of_strongest": 30, "kinetic_energy_and_motion": "O 64%, Bi 19%, Al 17%"}, {"frequency_cm-1": 243, "symmetry": "E", "area_percent_of_strongest": 21, "kinetic_energy_and_motion": "O 94%"}, {"frequency_cm-1": 378, "symmetry": "E", "area_percent_of_strongest": 1, "kinetic_energy_and_motion": "O 66%, Al 33%; stretches Al–O"}, {"frequency_cm-1": 387, "symmetry": "E", "area_percent_of_strongest": "<1", "kinetic_energy_and_motion": "O 60%, Al 39%"}, {"frequency_cm-1": 405, "symmetry": "E", "area_percent_of_strongest": 8, "kinetic_energy_and_motion": "O 73%, Al 27%"}, {"frequency_cm-1": 406, "symmetry": "A1", "area_percent_of_strongest": 12, "kinetic_energy_and_motion": "Al 63%, O 36%; stretches Al–O"}, {"frequency_cm-1": 440, "symmetry": "E", "area_percent_of_strongest": "<1", "kinetic_energy_and_motion": "O 93%"}, {"frequency_cm-1": 512, "symmetry": "E", "area_percent_of_strongest": 3, "kinetic_energy_and_motion": "Al 59%, O 40%; stretches Al–O"}, {"frequency_cm-1": 614, "symmetry": "E", "area_percent_of_strongest": 2, "kinetic_energy_and_motion": "O 92%; stretches Al–O"}, {"frequency_cm-1": 631, "symmetry": "A1", "area_percent_of_strongest": 7, "kinetic_energy_and_motion": "O 95%; stretches Al–O"}], "optical_modes_by_where_symmetry_allows_them": {"Raman and infrared": "4A1 + 9E", "neither Raman nor infrared": "5A2"}, "mean_electronic_permittivity": 5.43}, "structure": {"cell": {"a": 5.373, "c": 13.358}, "sites": [["Bi", "6a", 0, 0, 0], ["Al", "6a", 0, 0, 0.2241], ["O", "18b", 0.1352, 0.3445, 0.295]], "relaxed_in": "r²SCAN", "starting_structure": "a measured one from the Crystallography Open Database"}, "ground_state": {"method": "r²SCAN", "program": "dft", "energy_above_hull_meV_per_atom": 53, "magnetic_order": "none"}, "notes_on_the_results": {"notes": ["A separate calculation of its harmonic spectrum, by frozen waves, found no imaginary mode at its own wavevectors.", "The remaining notes are on the crystal's structure and ground state.", "Another structure of this formula, one built by analogy with a form of BiGaO₃, in space group Pcca, lies 7 meV per atom below the crystal.", "Without spin–orbit coupling, a wide gap in r²SCAN of an oxide of Bi is typically within about 10% of the measured edge of absorption."]}, "run_times": {"this_property": ["r²SCAN DFPT Γ-point phonons, permittivity and Born charges with their ground state (10 atoms, 108 k-points, further k-points of its own for the field's response): 13 s on 16 vCPUs (AMD EPYC).", "r²SCAN DFPT Raman tensors and χ⁽²⁾ with their ground state (10 atoms, 3×3×3 k-mesh, 7×7×7 k-mesh for the density and further k-points of its own for the field's response): 35 s on 16 vCPUs (AMD EPYC).", "Together these used 13 vCPU-minutes."]}}